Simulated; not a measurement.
{"formula": "CaIr2AlSi", "space_group": "P4/nmm", "property": "Mössbauer parameters", "of": {"nucleus": "193Ir"}, "method": {"name": "r²SCAN", "program": "dft", "known_error": "These runs use's own PAW data, which differ from the ground state's."}, "notes": ["Spin–orbit coupling is left out, which can move the gradients at and beside Ir. In our tests it moved some heavy elements' by next to nothing, and Bi's in Bi₂Se₃ by over half."], "structure": {"origin_choice": 2, "cell": {"a": 4.099, "c": 10.237}, "sites": [["Ca", "2c", 0.25, 0.25, 0.2449], ["Ir", "2a", 0.75, 0.25, 0], ["Ir", "2c", 0.25, 0.25, 0.644], ["Al", "2b", 0.75, 0.25, 0.5], ["Si", "2c", 0.25, 0.25, 0.8784]], "relaxed_in": "r²SCAN", "starting_structure": "a guess, made by putting other elements into another crystal's structure, and relaxing or resizing it with learned potentials"}, "values": {"sites": {"Ir1": {"isomer_shift_mm_per_s": 0.13, "quadrupole_splitting_mm_per_s": 3.4, "Vzz_1e21_V_per_m2": 22.0, "asymmetry": 0, "Vzz_axis": "along c"}, "Ir2": {"isomer_shift_mm_per_s": 1.73, "quadrupole_splitting_mm_per_s": -3.4, "Vzz_1e21_V_per_m2": -22.1, "asymmetry": 0, "Vzz_axis": "along c (towards a neighbouring Si)"}}, "mean_isomer_shift_mm_per_s": 0.93}, "ground_state": {"method": "r²SCAN", "program": "dft", "energy_above_hull_meV_per_atom": 0, "magnetic_order": "none"}, "notes_on_the_results": {"notes": ["The parameters are for atoms at rest. Velocities are for the γ ray of 73 keV. The splitting has the sign of eQVzz, for the ground level's tabulated quadrupole moment Q of +751 mb (Stone, IAEA, INDC(NDS)-0833, 2021). A site's number counts its element's sites in the structure's order.", "By Löwdin's projections in the DFT code, Ir1's d orbitals hold 8.14 electrons, and dxy + dx²−y² − (dxz + dyz)/2 − dz² is −0.25, with z along the axis of Vzz; Ir2's d orbitals hold 8.31 electrons, and dxy + dx²−y² − (dxz + dyz)/2 − dz² is +0.18, with z along the axis of Vzz. These counts move charge from anions to cations, so they compare only between sites with like neighbours, and to about 0.03 electron. A positive imbalance makes Vzz more positive, but uneven p orbitals, which aren't counted, often outweigh it.", "The isomer shift is against Ir metal, from the density at the nucleus by a straight line that is fitted to the measured shifts of 7 sites. So few sites make the known error itself unsure, and five of them are complex ions, which we calculated in salts of our own choice."]}, "run_times": {"this_property": ["r²SCAN single point with electric field gradients (10 atoms, 2,312 k-points): 35 s on 4 vCPUs (Intel Xeon).", "r²SCAN single point with electric field gradients on a coarser k-mesh as a check (10 atoms, 1,152 k-points): 45 s on 4 vCPUs (Intel Xeon).", "r²SCAN single point (10 atoms, 576 k-points): 27 s on 4 vCPUs (AMD EPYC).", "Together these used 7.1 vCPU-minutes."]}}